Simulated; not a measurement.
{"formula": "Lu", "space_group": "P6_3/mmc", "property": "relaxed structure and ground state", "method": {"name": "PBE0", "program": "dft", "in_general": "The crystal is relaxed with density functional theory in a plane-wave PAW code, using PBE0, a hybrid functional with a quarter of exact exchange, with spin. DFT starts from a learned potential's guess (PET-MAD or PET-OMat) where that lies near the starting structure, and from the starting structure too where the guess goes far. A few collinear magnetic orders are tried wherever a moment survives, and the relaxation keeps the starting symmetry unless such an order lowers it. All this is at 0 K, for perfectly ordered crystals, without zero-point energy, spin–orbit coupling, a Hubbard U or long-range dispersion forces. Here r²SCAN relaxes each crystal first and searches its magnetic orders. PBE0 then relaxes it again on a coarser k-mesh, and its energy is corrected to the usual mesh by the change that r²SCAN shows between the two. In HSE06, where we tested it, that leaves an error of about 2 meV per atom in an insulator, and up to 20 in a metal. Where both functionals give a crystal no moments and a gap of over 0.15 eV, and r²SCAN shows that the coarser mesh displaces its structure, that is corrected in the same way.", "caveats": ["In a magnetic alloy or element, PBE0 has several states of the d orbitals, and one of lower symmetry may lie below this one. In our tests in HSE06 one did in four of eight such metals, by 0.04 to 0.21 eV per atom. Opposed spins can themselves lower the symmetry and reach such a state, so the difference between the two orders may be off by as much."]}, "notes": ["In a magnetic alloy or element, PBE0 has several states of the d orbitals, and one of lower symmetry may lie below this one. In our tests in HSE06 one did in four of eight such metals, by 0.04 to 0.21 eV per atom. Opposed spins can themselves lower the symmetry and reach such a state, so the difference between the two orders may be off by as much.", "PBE0 began from r²SCAN's result, and ran on a coarser k-mesh. Its energy is corrected to the usual mesh by the change that r²SCAN shows between the two, which in a metal leaves it uncertain by 5 to 20 meV per atom."], "structure": {"cell": {"a": 3.521, "c": 5.671}, "sites": [["Lu", "2c", "1/3", "2/3", 0.25]], "relaxed_in": "PBE0", "starting_structure": "a measured one from the Crystallography Open Database", "before_relaxation": {"space_group": "P6_3/mmc", "cell": {"a": 3.51, "c": 5.567}, "sites": [["Lu", "2c", "1/3", "2/3", 0.25]]}}, "values": {"volume_Å3_per_atom": 30.45, "density_g_per_cm3": 9.54, "formation_energy_eV_per_atom": 0.0, "band_gap_eV": 0.0, "magnetic_order": "ferromagnetic", "net_spin_moment_μB_per_formula_unit": 0.67, "largest_atomic_spin_moment_μB": 0.37}, "measured": ["Measured at an unlisted temperature: a = 3.510 Å and c = 5.567 Å (Harris and Raynor, Journal of the Less-Common Metals 17, 336, 1969; COD 1538083). The relaxed volume is 2.5% larger."], "notes_on_the_results": {"notes": ["Relaxed Lu: space group P6_3/mmc, 2 atoms in the primitive cell, 30.45 Å³ per atom, 9.54 g/cm³", "Neighbours: Lu has 12 Lu (6 at 3.49 and 6 at 3.52 Å) [anticuboctahedron].", "Formation energy: 0.000 eV per atom, from hcp Lu (space group P6_3/mmc, ferromagnetic in the lowest state that our search found in PBE0, unlike the real metal).", "Magnetism: ferromagnetic, with a net moment of 0.67 μB per formula unit (μ₀M = 0.257 T). The moments within atomic spheres, whose radii are about 0.4 of each atom's shortest bond and so grow with it, are Lu 0.37 μB. r²SCAN searched the magnetic orders from eight collinear starts, and its best with opposed spins was then relaxed in PBE0 too. In PBE0 that lies 18.6 meV per Lu above parallel spins, give or take 20 on these k-meshes, which is too little to rank them. In r²SCAN itself, the best order with opposed spins lies 11.7 meV per Lu above parallel spins.", "r²SCAN had relaxed the crystal to 29.29 Å³ per atom.", "Band gap (PBE0): none, so it is a metal."]}, "run_times": {"this_calculation": ["r²SCAN single point, 11 runs: from 5 s (2 atoms, 196 k-points, spin-polarised) to 5.0 min (4 atoms, 576 k-points, spin-polarised, light settings) on 4 vCPUs, summing to 16 min.", "r²SCAN single point, 2 runs (spin-polarised): 34 s (8 atoms, 288 k-points, light settings) and 91 s (4 atoms, 1,800 k-points) on 16 vCPUs (AMD EPYC).", "r²SCAN relaxation (2 atoms, 2,025 k-points, spin-polarised, 4 steps): 51 s on 4 vCPUs (AMD EPYC).", "r²SCAN relaxation, 4 runs (spin-polarised): from 18 s (4 atoms, 484 k-points, 4 steps) to 2.2 min (4 atoms, 2,166 k-points, 5 steps) on 16 vCPUs (AMD EPYC), summing to 4.1 min.", "PBE0 single point, 2 runs (spin-polarised): 6.6 min (2 atoms, 968 k-points) and 15 min (4 atoms, 484 k-points) on 16 vCPUs (AMD EPYC).", "PBE0 relaxation, 2 runs (spin-polarised): 9.5 min (2 atoms, 968 k-points, 6 steps) and 16 min (4 atoms, 484 k-points, 4 steps) on 16 vCPUs (AMD EPYC).", "Together these used 15 vCPU-hours."]}}